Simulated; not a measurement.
{"formula": "CsMnMo2O8", "space_group": "C2/m", "property": "refractive index and optical absorption", "method": {"name": "r²SCAN+U by independent particles, moved to HSE06's gap, without excitons, local fields, phonons or spin–orbit coupling", "program": "dft", "known_error": "We have no test on magnets, and in our tests on 54 other crystals with direct gaps over 1.2 eV, it missed the refractive index measured below the gap by 3% on average."}, "notes": ["In a magnet one shift for all transitions is crude, and those within an ion's own shell, which colour many such crystals, are missing.", "The onsets share the error of HSE06's gap. In our tests on 44 magnetic insulators of 3d metals, HSE06 missed the measured gap, mostly an edge of absorption, by 0.7 eV on average, and was usually too wide.", "The remaining notes are on the crystal's structure and ground state.", "In our tests on oxides, the gap in r²SCAN with a U missed measured ones by 0.5 eV on average, and was about as often too wide as too narrow.", "r²SCAN+U can choose the wrong magnetic order, or give one to a crystal that really has none."], "structure": {"cell": {"a": 9.614, "b": 5.667, "c": 8.423, "beta": 91.5}, "sites": [["Cs", "2a", 0, 0, 0], ["Mn", "2c", 0, 0, 0.5], ["Mo", "4i", 0.3668, 0, 0.6887], ["O", "4i", 0.2198, 0, 0.5646], ["O", "4i", 0.3202, 0, 0.8853], ["O", "8j", 0.0297, 0.2387, 0.3423]], "relaxed_in": "r²SCAN+U (U = 1.7 eV on Mn and 2.7 eV on Mo)", "starting_structure": "a calculated one from the Open Quantum Materials Database"}, "values": {"refractive_index_at_long_wavelengths": 1.83, "electronic_permittivity": 3.36, "refractive_index_at_589_nm": 1.88, "refractive_index_at_589_nm_by_polarisation": {"nearly perpendicular to the bc plane": 1.84, "at 8° from c": 1.89, "along b": 1.9}, "birefringence_at_long_wavelengths": 0.053, "birefringence_at_589_nm": 0.056, "abbe_number": 27, "onset_of_direct_absorption_at_1_per_μm_eV": 4.26, "onset_above_band_gap_eV": 1.1, "onset_of_direct_absorption_at_10_per_μm_eV": 4.49, "direct_absorption_at_589_nm_per_μm": 0, "efficiency_of_an_ideal_solar_cell_0.5_μm_thick_by_direct_absorption_percent": 0.1}, "ground_state": {"method": "r²SCAN+U", "program": "dft", "energy_above_hull_meV_per_atom": 4, "magnetic_order": "antiferromagnetic"}, "notes_on_the_results": {"notes": ["Every transition is moved up by 1.43 eV, which makes the least direct gap 3.15 eV, as in HSE06. That is also its band gap.", "The transition across r²SCAN+U's least direct gap is forbidden or nearly so: its Kane energy 2|p|²/m is under 0.01 eV. The first transition at that point whose mean Kane energy is 1 eV or more lies 2.98 eV higher.", "Direct absorption that is under 1 per μm, but can still matter in a thick piece, begins at the least direct gap of 3.15 eV.", "Some polarisation reaches 1 per μm at 4.21 eV, and at 4.74 eV all of them do, a spread of 0.53 eV. The first polarisation lies at 46° from a and the last at 17° from c, 80° apart.", "Up to 10 eV, the mean ε₂, smoothed by 0.1 eV, has peaks of 1.1 at 4.6 eV, 0.83 at 5.4 eV, 4.7 at 7.1 eV and 3.2 at 8.9 eV.", "Sunlight (AM1.5G) offers 1.2 mA/cm² above the band gap of 3.15 eV, of which a film 500 nm thick on a mirror, with no reflection at its front, absorbs 0.0. With only the radiative loss of a perfect absorber with that gap, a film's efficiency would be 0.1%."]}, "run_times": {"this_property": ["HSE06 single point (24 atoms, 16 k-points, spin-polarised): 45 s on 32 vCPUs (Intel Xeon).", "r²SCAN+U single point with independent-particle optics (24 atoms, 90 k-points, 220 bands, k·p interpolation between the k-points, spin-polarised): 86 s on 16 vCPUs (AMD EPYC).", "r²SCAN+U single point with independent-particle optics (24 atoms, 90 k-points, 1 k-point for the optics, 68 empty bands, spin-polarised): 50 s on 16 vCPUs (AMD EPYC).", "Together these used 60 vCPU-minutes."]}}